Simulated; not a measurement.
{"formula": "CaMg2Zn2Sn2", "space_group": "R-3m", "property": "plasma frequency and Fermi velocity", "method": {"name": "r²SCAN", "program": "The DFT code and BoltzTraP2 26.3.1", "known_error": "In our tests on 28 metals, its plasma frequencies missed the measured ones by 13% in the median and were mostly too high, most of all in the magnets Fe and FeSn, at 1.7 and 2.6 times the measured."}, "notes": ["BoltzTraP2 interpolated the bands from 396 irreducible k-points. The sums over the Fermi surface are at 300 K, without spin–orbit coupling. The plasma frequency is Drude's, unscreened. All electrons are taken to have one mean free path λ, which isn't calculated. Correlations that make electrons heavier are left out.", "The remaining notes are on the crystal's structure and ground state.", "r²SCAN puts grey tin, the reference for Sn, about 0.1 eV per atom too far below white tin, the metal (against the real difference in Mehl et al., arXiv:2010.07168). So a metal's formation energy can be about 0.1 eV too high for each Sn atom, as our fit to measured intermetallics also finds, with a wide scatter. That changes its energy above the hull only where elemental Sn is a competing phase."], "values": {"plasma_frequency_eV": 3.45, "rms_fermi_velocity_1e5_m_per_s": 7.74, "resistivity_times_mean_free_path_1e-16_ohm_m2": 34.1, "lowest_plasma_frequency_eV": 2.56, "highest_plasma_frequency_eV": 3.82, "resistivity_times_mean_free_path_along_best_axis_1e-16_ohm_m2": 29.0, "resistivity_times_mean_free_path_along_worst_axis_1e-16_ohm_m2": 52.7}, "structure": {"cell": {"a": 4.635, "c": 25.367}, "sites": [["Ca", "3a", 0, 0, 0], ["Mg", "6c", 0, 0, 0.1384], ["Zn", "6c", 0, 0, 0.4486], ["Sn", "6c", 0, 0, 0.2571]], "relaxed_in": "r²SCAN", "starting_structure": "a calculated one from the Alexandria database"}, "ground_state": {"method": "r²SCAN", "program": "dft", "energy_above_hull_meV_per_atom": 101, "magnetic_order": "none"}, "notes_on_the_results": {"notes": ["The plasma frequency is 3.82 eV in the ab plane and 2.56 along c, with a root mean square of 3.45. On their own k-mesh, these sums have 0.17 states per eV and atom at the Fermi level.", "The resistivity times λ is 29.0 × 10⁻¹⁶ Ω m² in the ab plane and 52.7 along c, with a harmonic mean of 34.1."]}, "run_times": {"this_property": ["r²SCAN single point with band energies, 2 runs (7 atoms, 338 k-points): 13 s (bands at 58 k-points) and 20 s (bands at 144 k-points) on 4 vCPUs (AMD EPYC).", "r²SCAN single point with band energies, 3 runs (7 atoms, 338 k-points): from 10 s (bands at 396 k-points) to 12 s (bands at 320 k-points) on 16 vCPUs (AMD EPYC), summing to 33 s.", "BoltzTraP2, band interpolation and Boltzmann transport, 3 runs (7 atoms, 5 bands): from 8 s (58 irreducible k-points) to 9 s (396 irreducible k-points) on 4 vCPUs (AMD EPYC), summing to 26 s.", "Together these used 13 vCPU-minutes."]}}